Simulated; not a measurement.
{"formula": "Ca3Zn2Si2", "space_group": "C2/m", "property": "relaxed structure and formation energy", "method": {"name": "r²SCAN", "program": "dft", "known_error": "On alloys and other crystals with few anions or none in our tests, it missed measured formation enthalpies by 0.05 eV per atom and volumes by 1.5% on average. Its competing phases and elements may have used any of our builds. Put on one zero, their energies agreed within 0.13 meV per atom in nine of ten, but about one magnetic run in fifty ended in another state."}, "notes": ["A learned potential took the relaxation's first steps, and DFT finished it. No distortion of lower symmetry was looked for, except any that an order of spins or orbitals brings, so the crystal may be unstable against one.", "The hull is built from a list of measured and predicted phases of these elements, in the same method. Most of those were relaxed by a learned potential and then loosely by DFT, which in a few left the potential's cell as it was.", "The states at the Fermi level are averaged over about 0.1 eV.", "A label such as Ca1 counts that element's sites, in the structure's order.", "The formation energy is relative to fcc Ca, hcp Zn and diamond Si.", "Our list of phases has no other structure of this formula, so none was compared."], "structure": {"cell": {"a": 10.718, "b": 4.508, "c": 7.016, "beta": 109.18}, "sites": [["Ca", "2a", 0, 0, 0], ["Ca", "4i", 0.1685, 0, 0.62], ["Zn", "4i", 0.3088, 0, 0.0676], ["Si", "4i", 0.4731, 0, 0.6613]], "relaxed_in": "r²SCAN", "before_relaxation": {"source": "a calculated one from the Alexandria database", "space_group": "C2/m", "cell": {"a": 10.784, "b": 4.574, "c": 6.884, "beta": 108.35}, "sites": [["Ca", "2a", 0, 0, 0], ["Ca", "4i", 0.1664, 0, 0.6141], ["Zn", "4i", 0.3092, 0, 0.0684], ["Si", "4i", 0.4702, 0, 0.6632]]}}, "values": {"formation_energy_eV_per_atom": -0.432, "energy_above_hull_meV_per_atom": 71, "cohesive_energy_eV_per_atom": 3.08, "band_gap_eV": 0.0, "states_at_fermi_level_per_eV_per_atom": 0.41, "unenhanced_sommerfeld_coefficient_mJ_per_K2_per_mol_of_atoms": 0.96, "density_g_per_cm3": 3.19, "volume_Å3_per_atom": 22.87, "magnetic_order": "none", "dimensions_of_bonding": 3, "is_polar": false, "nearest_neighbours_Å": {"Zn–Si": 2.48, "Ca–Zn": 3.0}, "neighbours": {"Ca1": "6 Zn (4 at 3.18 and 2 at 3.19 Å), 4 Si at 3.22 Å and 2 Ca at 3.68 Å", "Ca2": "3 Zn (1 at 3.00 and 2 at 3.10 Å), 5 Si (2 at 3.05, 2 at 3.15 and 1 at 3.18 Å) and 4 Ca (1 at 3.45, 2 at 3.59 and 1 at 3.68 Å)", "Zn": "1 Si at 2.48 Å, 2 Zn at 2.60 Å and 6 Ca at 3.00 to 3.19 Å", "Si": "1 Zn at 2.48 Å, 1 Si at 2.51 Å (Zn–Si–Si 105°) and 7 Ca at 3.05 to 3.22 Å"}, "lowest_mixture_of_other_formulas": [{"formula": "CaZnSi", "space_group": "P6_3/mmc", "share_of_atoms": 0.571, "formation_energy_eV_per_atom": -0.53, "structure_is_from": "the Materials Project"}, {"formula": "Ca2Si", "space_group": "Pnma", "share_of_atoms": 0.286, "formation_energy_eV_per_atom": -0.544, "structure_is_from": "the Materials Project"}, {"formula": "CaZn2", "space_group": "Imma", "share_of_atoms": 0.143, "formation_energy_eV_per_atom": -0.318, "structure_is_from": "the Materials Project"}], "energy_above_that_mixture_meV_per_atom": 71}, "notes_on_the_results": {"notes": ["No moments survive from a start with parallel spins."]}, "run_times": {"relaxation_and_ground_state": ["The learned potential PET-MAD, first guess at the structure, which DFT may not use (7 atoms): 11 s on 4 vCPUs (Intel Xeon).", "r²SCAN single point, 4 runs (7 atoms): from 10 s (240 k-points, light settings) to 20 s (525 k-points) on 4 vCPUs (AMD EPYC), summing to 57 s.", "r²SCAN relaxation (7 atoms, 240 k-points, 5 steps): 10 s on 16 vCPUs (AMD EPYC).", "r²SCAN single point with band energies (7 atoms, 288 k-points, bands at 346 k-points): 10 s on 16 vCPUs (AMD EPYC).", "Together these used 9.9 vCPU-minutes."]}}